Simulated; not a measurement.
{"fragment": "AlH", "formula": "AlH", "face": "Al₃Sc(111)", "about": "Part of a network of reactions for the thermal atomic layer deposition of Al3Sc on itself. The slab was cut from the crystal at rev-vdW-DF2's lattice (a = 4.094 Å), and is 7.3 Å thick, with its lowest 50% of atoms held and Al and Sc outermost. In rev-vdW-DF2 it had the lowest surface energy of 9 endings of 5 low-index faces that aren't polar, each in its smallest cell, at chemical potentials midway between those of the film's equilibria with its two neighbouring solids. In rev-vdW-DF2's tests of this slab with Cl, CO and an adatom, a finer k-mesh than the energies' moved an energy of adsorption by up to 0.03 eV (2.3%), a wider cell (where the site was the same) by 0.04 eV (2.8%), and more held layers by 0.11 eV (7.6%), where the percentages are of those energies' mean size.", "method": "Plane-wave PAW DFT. rev-vdW-DF2 made the structures and vibrations, from starts that learned potentials proposed, and r²SCAN+rVV10, optB88-vdW and RPBE are single points on those structures. optB88-vdW is close kin to rev-vdW-DF2, so their agreement shows little, and RPBE has no dispersion, so it binds large fragments too weakly. A star marks what is adsorbed. Each fragment is alone in its cell on a clean face, where a film that grows is crowded and rough. Energies are electronic, with no zero-point energy unless they say so. The slab is Al48Sc16, with its lowest 32 atoms held, in a cell of 1.16 nm² by 22.5 Å, with a dipole correction. Its k-mesh is 2×2 shifted for structures and 3×3 shifted for energies, which are extrapolated from a Gaussian smearing of 0.2 eV. Each energy had a search for lower electronic states. rev-vdW-DF2's also tested for a magnet, and the other methods have spin only where it found one. Free molecules and solids were relaxed in rev-vdW-DF2 too, in cells and meshes of their own, and each method has one cutoff for them and the slab. Atoms count as bonded within 1.22 times the sum of their covalent radii plus 0.1 Å, and hollows of different stacking aren't told apart. Wavenumbers are with the slab held still, so by the reduced mass the stretch of a bond to one of its atoms is too low, by up to about half where that atom is much the lighter.", "search": "The learned potential PET-MAD relaxed 32 starts, which were made by docking it at random sites. It then tried 16 changes to the lowest. Another learned potential relaxed 48 more starts. DFT relaxed 2 of the proposed structures.", "known_errors": ["Against 9 binding energies of H, O and small molecules on Ru, Rh and Ir, derived from measurements, the mean absolute error was 0.33 eV (29% of the mean size) in rev-vdW-DF2, 0.49 (43%) in r²SCAN+rVV10, 0.33 (29%) in optB88-vdW and 0.29 (25%) in RPBE. In rev-vdW-DF2, all of them were too strong. RPBE's error is mostly that of NH₃ and two alkanes, which it binds too weakly or not at all. In rev-vdW-DF2, 7 differences between them of over 0.2 eV (0.61 on average) were 25% off, and 100% had the right sign. So rev-vdW-DF2 missed our pass mark (0.2 eV and 25%, with differences under 50% off and 85% right in sign). Trends between faces are barely tested. No measured case had a halogen, a precursor or a large ligand, or was on Mo or a compound.", "In all 26 whole reactions that were checked against tabulated enthalpies (of metal halides, carbonyls and RuO₄), all four methods put the way from the gaseous precursor to the film too far uphill, by a mean 1.6 to 1.9 eV a molecule (47% to 57% of the mean size). Their spread doesn't show this error, and how it's shared among the steps is unknown.", "A random 75 early fragments were searched again, about three times as hard and from another seed. In rev-vdW-DF2 that found a state over 0.1 eV lower (3% of a mean formation energy) in 6 of them, by at most 0.8 eV. The larger ones among them had had about 50 to 65 starts on PET-MAD, where later ones have 112."], "formation_energy_eV": {"reaction": "Al(solid) + 0.5 H2(g) → AlH*", "rev-vdW-DF2": -0.13, "r²SCAN+rVV10": -0.18, "optB88-vdW": -0.22, "RPBE": -0.02, "range": "0.20 eV, 145% of their mean size (0.09 eV without RPBE)", "signs": "too near zero to tell"}, "in_rev-vdW-DF2": {"bonded": "Al to 3 Al", "bonds_to_the_slab_Å": {"Al1–Al(s)": [2.58, 2.58, 2.59]}, "own_bonds_Å": {"Al1–H2": 1.59}, "bader_charge_e": 0.35, "bader_charges_e": {"Al1": 1.03, "H2": -0.68}, "work_function_eV": {"clean": 4.43, "with_it": 4.55}, "largest_move_of_a_slab_atom_Å": 0.23, "wavenumbers_cm-1": "159 160 273 380 381 1857", "poses_and_their_eV_above_it_on_the_structures_mesh": [["Al to 3 Al", 0.0], ["Al to 3 Al", 0.03]], "structure_Å": "Al1 0.00 0.00 1.70; H2 0.00 0.00 3.29; Al(s) 0.00 1.85 -0.11; Al(s) 1.62 -0.93 -0.10; Al(s) -1.60 -0.92 -0.11"}, "run_times": ["a search for a fragment's poses with the learned potential PET-MAD (66 atoms): 116 s on 16 vCPUs (AMD EPYC).", "relaxations with a learned potential, and not DFT (66 atoms): 4 s on one shared H100.", "rev-vdW-DF2 relaxation of a slab, 3 runs (64 to 66 atoms): 17 to 45 s each on 16 vCPUs (AMD EPYC).", "rev-vdW-DF2 single point on a slab, with a search for lower electronic states, 3 runs (64 to 66 atoms): 12 to 144 s each on 16 vCPUs (AMD EPYC).", "r²SCAN+rVV10 single point on a slab, with a search for lower electronic states, 2 runs (64 to 66 atoms): 66 to 69 s each on 16 vCPUs (AMD EPYC).", "optB88-vdW single point on a slab, with a search for lower electronic states, 2 runs (64 to 66 atoms): 29 s each on 16 vCPUs (AMD EPYC, Intel Xeon).", "RPBE single point on a slab, with a search for lower electronic states, 2 runs (64 to 66 atoms): 25 to 26 s each on 16 vCPUs (AMD EPYC).", "rev-vdW-DF2 force constants of an adsorbate by finite differences in the DFT code (66 atoms): 96 s on 16 vCPUs (AMD EPYC)."]}